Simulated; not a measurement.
{"formula": "SiC", "crystal": "4H-SiC", "space_group": "P6_3mc", "property": "how much a point defect lowers the lattice thermal conductivity", "of": {"defect": "Ir on Si's site", "site": "2b (0.3333, 0.6667, 0.25)", "charge": 1, "unpaired_electrons": 0, "guest's_distance_from_that_site_in_r²SCAN_Å": 0.02, "masses_amu": {"Ir": 192.2, "Si": 28.1}, "1e20_per_cm3_as_percent_of_the_atoms": 0.1}, "series": ["Defects on Si's site in 4H-SiC, at a charge of +1, as scatterers of heat", "Ir on Si's site in 4H-SiC, at each charge, as a scatterer of heat", "Ir on Si's site in different crystals, at a charge of +1, as a scatterer of heat"], "method": {"programs": "VASP 6.6.1 for the forces, phono3py 4.13 for three-phonon scattering and the Boltzmann equation, FourPhonon 1.3 for four-phonon scattering, and our own scripts for the sum over the three lowest branches, isotope scattering (by Tamura's formula), relaxations, force constants and T-matrix", "steps": ["The defect's spin and starting structure were taken from a separate search of ours in VASP, among several structures. By that search's energies in r²SCAN, set against HSE06's band edges, this is its stable charge for Fermi levels from 0 to 1.92 eV above the valence-band top, in a gap of 3.14 eV.", "It was relaxed in r²SCAN in supercells of 72 and 256 sites, and from r²SCAN's structure in HSE06 and in PBEsol in 72, each at that method's own lattice constants, in a uniform background charge. Since one k-point can distort a defect in the small supercell, r²SCAN relaxed it there with 3 symmetric ones, and the force that one alone then leaves was taken out of the other two methods' relaxations. Its distances and stretching constants are given for the large supercell in r²SCAN, and for the small one in the other two.", "In each of those, force constants were calculated for the guest and its first neighbours, and for any far-moved or spin-bearing atoms and their neighbours, by moves of ±0.02 Å, with symmetry used for equivalent atoms. In r²SCAN's small supercell that was done for the nearest 17 atoms, out to about the second neighbours, and every method takes the outer ones' part from there. HSE06 and PBEsol take the change from the small supercell to the large one from r²SCAN. Further out, to about 8 Å, the change in the force constants comes from the defect's strain and the pure crystal's third-order constants.", "Each phonon's rate of scattering is the T-matrix's, which holds to all orders for one defect in an endless crystal (after Mingo and others, 2010). It's averaged over the defect's orientations, multiplied by the concentration, and added to the phonon's other rates. A rate that is given for a frequency is a weighted mean over the phonons within about 12% of it, each scaled to it as the fourth power (or within about 20% and as the square, for the pure crystal's). So near a sharp resonance it can be far from the rate at that very frequency. Mass and bonds interfere, so their separate parts don't add up to the whole. A resonance here is a frequency at which one scattering channel's phase shift rises through an odd multiple of π/2, where that channel scatters as strongly as it can. It may be sharp or very broad, and is counted only if the shift goes on by at least 0.1π before it falls back. The shifts are found with the crystal's spectrum smoothed over about 0.2% of its highest frequency, so a resonance that needs a sharper feature of that spectrum, such as a flat band's edge, isn't counted. In 200 tests on coarser grids of frequencies and wavevectors, 96% gave the same result within 3%. In the others the lowest resonance moved by up to 60%, or was found on only one grid.", "The pure crystal was relaxed in each method, at 0 K and with no thermal expansion. HSE06's was relaxed in r²SCAN with the hybrid's change in the forces and stress added, as found in a supercell of 72 atoms.", "Its harmonic force constants come from moving each atom by ±0.02 Å, in r²SCAN in a supercell of 256 atoms. HSE06's and PBEsol's are those, plus the method's own difference from r²SCAN in 72 atoms. Each supercell has one k-point, away from Γ, and a cutoff of 420 eV. The dipoles' long-range part has VASP's Born charges in PBEsol, and the electronic permittivity in r²SCAN from our DFT code. It's multiplied by 1.02 in HSE06 and 0.92 in PBEsol, as fitted to their distant force constants.", "Its third- and fourth-order constants were fitted to the forces in small, randomly shaken supercells, in r²SCAN and in PBEsol. HSE06 has no fit of its own. It takes r²SCAN's, with the third order multiplied by 1.03, the ratio of the two methods' cubic forces in one shaken supercell.", "The conductivity is the lattice's alone, with three-phonon, four-phonon and natural isotope scattering, and is a mean over directions unless one is named. Relaxation times were summed over a mesh of 3,703 wavevectors, except in the three lowest branches, which our own script summed over 6,000 distinct ones that crowd towards Γ. There the three- and four-phonon rates are interpolated, with the three-phonon ones near Γ calculated on meshes two and four times as fine. For longer waves than were calculated, both are taken to fall as the square of the frequency. What the full solution of the Boltzmann equation adds to the relaxation times' result was taken from a mesh of 1,125 wavevectors, and the tunnelling between branches was added."], "known_error": "This method missed our pass mark against measurements at 300 K. For 11 impurities that give few free carriers, r²SCAN's added thermal resistivity is typically off by a factor of 1.6, either way, where the mark was 1.5. The worst three are off by 2.5 to 3, and the conductivity itself typically by 22%. Of 21 pairs of their samples that differ clearly, 15 are in the right order. A twelfth impurity gave no result. It's much worse for dopants that give free carriers. For five in Si, 3C-SiC and GaN, the measured added resistivity is typically four times r²SCAN's, and can be far more, probably because the carriers' own scattering is left out. So these values aren't those of a crystal with that many free carriers. The change in the force constants is cut off beyond the nearest atoms, in every method alike. Against r²SCAN's own forces for a frozen sound wave, on ten dopants, that put the bonds' part of the scattering off by about 10% in the middle of the acoustic band, and by a typical factor of 1.5 (2.7 at worst) at the lowest frequencies tested, either way. Against published calculations of 12 defects, r²SCAN's added resistivity is within 40% for nine. For three shallow dopants it's about two to four times smaller than theirs, which we haven't explained."}, "results": {"r²SCAN": {"mean_conductivity_at_300_K_without_free_carriers_W_per_m_K": {"pure": 412, "1e17 per cm³": 406, "1e18 per cm³": 375, "1e19 per cm³": 284, "1e20 per cm³": 130, "1e21 per cm³": 33.2}, "defects_per_cm3_that_lower_it_by": {"a tenth": 1.2e+18, "half": 3.3e+19}, "with_1e20_defects_per_cm3": {"fall_at_300_K_percent": 69, "added_thermal_resistivity_at_300_K_m_K_per_kW": 5.3, "conductivity_at_300_K_with_part_of_the_scattering_W_per_m_K": {"the change of mass alone": 128, "the change of the bonds alone": 296}, "other_conductivities_W_per_m_K": {"across c, at 300 K": {"pure": 438, "with_defects": 135}, "along c, at 300 K": {"pure": 360, "with_defects": 118}, "at 200 K": {"pure": 898, "with_defects": 172}, "at 400 K": {"pure": 260, "with_defects": 106}, "at 600 K": {"pure": 150, "with_defects": 78.8}, "with boundaries that limit free paths to 20 nm, at 300 K": {"pure": 32.1, "with_defects": 25.7}, "with boundaries that limit free paths to 100 nm, at 300 K": {"pure": 93.8, "with_defects": 55.2}, "with boundaries that limit free paths to 1000 nm, at 300 K": {"pure": 233, "with_defects": 85.4}}, "below_which_half_of_the_heat_is_carried_by_relaxation_times_at_300_K": {"frequency_THz": {"pure": 5.1}, "free_path_nm": {"pure": 700}}, "mean_scattering_rates_of_phonons_at_300_K_per_ns": {"2 THz": {"by_the_defects": 5.6, "by_their_mass_alone": 4.0, "by_their_bonds_alone": 0.048, "in_the_pure_crystal": 1.9}, "3 THz": {"by_the_defects": 230, "by_their_mass_alone": 50, "by_their_bonds_alone": 0.27, "in_the_pure_crystal": 6.6}, "4 THz": {"by_the_defects": 390, "by_their_mass_alone": 730, "by_their_bonds_alone": 0.97, "in_the_pure_crystal": 6.6}, "6 THz": {"by_the_defects": 64, "by_their_mass_alone": 140, "by_their_bonds_alone": 10, "in_the_pure_crystal": 22}, "8 THz": {"by_the_defects": 59, "by_their_mass_alone": 63, "by_their_bonds_alone": 110, "in_the_pure_crystal": 30}, "12 THz": {"by_the_defects": 83, "by_their_mass_alone": 68, "by_their_bonds_alone": 54, "in_the_pure_crystal": 100}}}, "lowest_resonance": {"frequency_THz": 3.4}, "the_guest's_neighbours": [{"to": "3 C", "distance_Å": 1.98, "stretching_constant_eV_per_Å2": 11.9}, {"to": "1 C", "distance_Å": 2.01, "stretching_constant_eV_per_Å2": 11.7}], "Si's_neighbours_in_the_pure_crystal": [{"to": "4 C", "distance_Å": 1.89, "stretching_constant_eV_per_Å2": 10.0}], "principal_stiffnesses_against_moving_that_atom_alone_eV_per_Å2": {"Ir": [23.1, 23.1, 23.5], "Si in the pure crystal": [25.7, 26.5, 26.5]}}, "HSE06": {"mean_conductivity_at_300_K_without_free_carriers_W_per_m_K": {"pure": 454, "1e17 per cm³": 446, "1e18 per cm³": 409, "1e19 per cm³": 305, "1e20 per cm³": 136, "1e21 per cm³": 34.3}, "defects_per_cm3_that_lower_it_by": {"a tenth": 1e+18, "half": 3e+19}, "with_1e20_defects_per_cm3": {"fall_at_300_K_percent": 70, "added_thermal_resistivity_at_300_K_m_K_per_kW": 5.2, "conductivity_at_300_K_with_part_of_the_scattering_W_per_m_K": {"the change of mass alone": 133, "the change of the bonds alone": 326}, "other_conductivities_W_per_m_K": {"across c, at 300 K": {"pure": 482, "with_defects": 142}, "along c, at 300 K": {"pure": 396, "with_defects": 124}, "at 200 K": {"pure": 973, "with_defects": 177}, "at 400 K": {"pure": 287, "with_defects": 112}, "at 600 K": {"pure": 165, "with_defects": 83.6}, "with boundaries that limit free paths to 20 nm, at 300 K": {"pure": 33.0, "with_defects": 26.4}, "with boundaries that limit free paths to 100 nm, at 300 K": {"pure": 98.2, "with_defects": 57.2}, "with boundaries that limit free paths to 1000 nm, at 300 K": {"pure": 251, "with_defects": 88.8}}, "below_which_half_of_the_heat_is_carried_by_relaxation_times_at_300_K": {"frequency_THz": {"pure": 5.1}, "free_path_nm": {"pure": 820}}, "mean_scattering_rates_of_phonons_at_300_K_per_ns": {"2 THz": {"by_the_defects": 5.6, "by_their_mass_alone": 4.0, "by_their_bonds_alone": 0.043, "in_the_pure_crystal": 1.8}, "3 THz": {"by_the_defects": 230, "by_their_mass_alone": 50, "by_their_bonds_alone": 0.24, "in_the_pure_crystal": 6.0}, "4 THz": {"by_the_defects": 410, "by_their_mass_alone": 710, "by_their_bonds_alone": 0.87, "in_the_pure_crystal": 5.9}, "6 THz": {"by_the_defects": 65, "by_their_mass_alone": 140, "by_their_bonds_alone": 9.3, "in_the_pure_crystal": 20}, "8 THz": {"by_the_defects": 59, "by_their_mass_alone": 63, "by_their_bonds_alone": 100, "in_the_pure_crystal": 30}, "12 THz": {"by_the_defects": 83, "by_their_mass_alone": 69, "by_their_bonds_alone": 53, "in_the_pure_crystal": 91}}}, "lowest_resonance": {"frequency_THz": 3.4}, "the_guest's_neighbours": [{"to": "3 C", "distance_Å": 1.97, "stretching_constant_eV_per_Å2": 13.0}, {"to": "1 C", "distance_Å": 2.0, "stretching_constant_eV_per_Å2": 12.7}], "Si's_neighbours_in_the_pure_crystal": [{"to": "4 C", "distance_Å": 1.88, "stretching_constant_eV_per_Å2": 10.5}], "principal_stiffnesses_against_moving_that_atom_alone_eV_per_Å2": {"Ir": [24.2, 24.2, 24.8], "Si in the pure crystal": [26.4, 27.1, 27.1]}}, "PBEsol": {"mean_conductivity_at_300_K_without_free_carriers_W_per_m_K": {"pure": 415, "1e17 per cm³": 408, "1e18 per cm³": 375, "1e19 per cm³": 279, "1e20 per cm³": 125, "1e21 per cm³": 32.0}, "defects_per_cm3_that_lower_it_by": {"a tenth": 1.1e+18, "half": 3e+19}, "with_1e20_defects_per_cm3": {"fall_at_300_K_percent": 70, "added_thermal_resistivity_at_300_K_m_K_per_kW": 5.6, "conductivity_at_300_K_with_part_of_the_scattering_W_per_m_K": {"the change of mass alone": 124, "the change of the bonds alone": 291}, "other_conductivities_W_per_m_K": {"across c, at 300 K": {"pure": 440, "with_defects": 131}, "along c, at 300 K": {"pure": 363, "with_defects": 114}, "at 200 K": {"pure": 888, "with_defects": 164}, "at 400 K": {"pure": 262, "with_defects": 102}, "at 600 K": {"pure": 151, "with_defects": 76.2}, "with boundaries that limit free paths to 20 nm, at 300 K": {"pure": 31.6, "with_defects": 25.1}, "with boundaries that limit free paths to 100 nm, at 300 K": {"pure": 92.0, "with_defects": 53.6}, "with boundaries that limit free paths to 1000 nm, at 300 K": {"pure": 230, "with_defects": 82.5}}, "below_which_half_of_the_heat_is_carried_by_relaxation_times_at_300_K": {"frequency_THz": {"pure": 4.9}, "free_path_nm": {"pure": 850}}, "mean_scattering_rates_of_phonons_at_300_K_per_ns": {"2 THz": {"by_the_defects": 7.4, "by_their_mass_alone": 4.8, "by_their_bonds_alone": 0.062, "in_the_pure_crystal": 2.2}, "3 THz": {"by_the_defects": 550, "by_their_mass_alone": 71, "by_their_bonds_alone": 0.34, "in_the_pure_crystal": 6.0}, "4 THz": {"by_the_defects": 200, "by_their_mass_alone": 780, "by_their_bonds_alone": 1.3, "in_the_pure_crystal": 5.8}, "6 THz": {"by_the_defects": 56, "by_their_mass_alone": 110, "by_their_bonds_alone": 18, "in_the_pure_crystal": 23}, "8 THz": {"by_the_defects": 67, "by_their_mass_alone": 60, "by_their_bonds_alone": 110, "in_the_pure_crystal": 35}, "12 THz": {"by_the_defects": 87, "by_their_mass_alone": 67, "by_their_bonds_alone": 57, "in_the_pure_crystal": 100}}}, "lowest_resonance": {"frequency_THz": 3.2}, "the_guest's_neighbours": [{"to": "3 C", "distance_Å": 1.97, "stretching_constant_eV_per_Å2": 12.6}, {"to": "1 C", "distance_Å": 2.0, "stretching_constant_eV_per_Å2": 12.3}], "Si's_neighbours_in_the_pure_crystal": [{"to": "4 C", "distance_Å": 1.89, "stretching_constant_eV_per_Å2": 10.1}], "principal_stiffnesses_against_moving_that_atom_alone_eV_per_Å2": {"Ir": [22.6, 22.6, 23.1], "Si in the pure crystal": [24.6, 25.3, 25.3]}}}, "agreement": "At 300 K, 1e20 of these defects per cm³ lower the mean conductivity by 69% in r²SCAN, 70% in HSE06 and 70% in PBEsol. So the methods agree closely on the added resistivity, whose largest value is 1.08 times the smallest. Beside that of the Si that it replaces, the guest's mean stiffness is 11% lower in r²SCAN, 9% lower in HSE06 and 9% lower in PBEsol. In every method the change of mass alone scatters more than that of the bonds. The lowest resonance is at 3.4 THz in r²SCAN, 3.4 THz in HSE06 and 3.2 THz in PBEsol.", "structure": {"host": {"cell_in_Å": {"r²SCAN": {"a": 3.076, "c": 10.071}, "HSE06": {"a": 3.069, "c": 10.048}, "PBEsol": {"a": 3.079, "c": 10.08}}, "sites_in_r²SCAN": [["Si", "2a", 0.0, 0.0, 0.0], ["Si", "2b", 0.3333, 0.6667, 0.25], ["C", "2a", 0.0, 0.0, 0.1874], ["C", "2b", 0.3333, 0.6667, 0.4381]], "starting_structure": "a calculated one from the Alexandria database"}, "the_guest's_place_in_r²SCAN_as_fractions_of_the_cell": [0.336, 0.668, 0.248], "nearby_atoms_in_r²SCAN_in_Å_from_the_guest_with_x_along_a_and_y_in_the_plane_of_a_and_b": [["Ir", 0.0, 0.0, 0.0], ["C", -0.01, -1.87, -0.65], ["C", -1.63, 0.93, -0.65], ["C", 1.62, 0.93, -0.65], ["C", 0.0, 0.0, 2.01], ["Si", 3.11, -0.02, 0.03], ["Si", 1.54, 0.89, -2.56], ["Si", 1.54, 2.7, 0.03], ["Si", -0.01, -1.79, -2.55], ["Si", -1.55, 0.89, -2.55], ["Si", -1.55, 2.7, 0.03], ["Si", 1.56, -2.7, 0.03], ["Si", -3.12, -0.02, 0.03], ["Si", -1.57, -2.69, 0.03], ["Si", 0.0, -1.81, 2.56], ["Si", -1.57, 0.9, 2.56], ["Si", 1.56, 0.9, 2.56]]}, "notes": {"on all the methods": ["These values are for this defect alone, spread at random, with no clusters or precipitates. The higher concentrations may be far more than the crystal can dissolve.", "A charged defect comes with free carriers or with other defects that balance its charge, and their own scattering is left out, as is any heat that carriers conduct. For a shallow dopant, the free carriers can scatter more than the dopant does.", "The charge's pull on the ions is included only within the supercell. In 16 tests in r²SCAN, carrying it on to 11 Å by Coulomb's law typically raised the added resistivity by about 10% (from −4 to +21%), so it's probably a little low here, unless other charges screen that pull. The rates at the lowest frequencies typically rose by half, and at most nearly threefold, while some others fell. In 56 more tests it moved the lowest resonance by over 10% in about a tenth, and at most by a factor of two.", "Spin–orbit coupling is left out.", "In r²SCAN, the added resistivity at 1e20 per cm³ changes by 4.3% without the finest mesh of wavevectors, by relaxation times, and by 1.1% if the second neighbours' own force constants come from the strain alone.", "In the small supercell, one k-point leaves a force of up to 0.21 eV/Å in r²SCAN on the structure that was relaxed with several. So the defect feels its periodic images strongly there, and the other methods' differences from r²SCAN are less sure.", "The pure crystal's own force constants and scattering rates were calculated once beforehand, in 392 core-hours, which the runs below leave out.", "VASP prints its BRMIX warning once in a charged cell's first, rough run, since that starts from neutral atoms' density. That one is harmless."], "on PBEsol": ["Force constants that should be equal differ from their mean by up to 0.80 eV/Å², or 3.2% of a host atom's stiffness, so they are rough."]}, "run_times": ["r²SCAN relaxation in VASP, 2 runs (72 to 256 atoms): 337 to 1,137 s each on 32 vCPUs (AMD EPYC).", "r²SCAN relaxation in VASP (72 atoms): 68 s on 16 vCPUs (AMD EPYC).", "r²SCAN force constants in VASP (72 atoms): 914 s on 16 vCPUs (AMD EPYC).", "the change in the force constants, and the supercell's stability, 4 runs: 1 to 3 s each on 4 vCPUs (AMD EPYC).", "r²SCAN force constants in VASP, 3 runs (256 atoms): 2,094 to 2,773 s each on 32 vCPUs (AMD EPYC, Intel Xeon).", "the T-matrix, and the Boltzmann equation in phono3py, 3 runs: 387 to 418 s each on 16 vCPUs (AMD EPYC).", "the scattering's phase shifts, for any resonances, 3 runs: 80 to 93 s each on 16 vCPUs (AMD EPYC).", "HSE06 relaxation in VASP (72 atoms): 298 s on 16 vCPUs (AMD EPYC).", "HSE06 force constants in VASP (72 atoms): 1,346 s on 16 vCPUs (AMD EPYC).", "PBEsol relaxation in VASP (72 atoms): 71 s on 16 vCPUs (AMD EPYC).", "PBEsol force constants in VASP (72 atoms): 301 s on 16 vCPUs (AMD EPYC)."]}